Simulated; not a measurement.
{"formula": "V5Mo5Si6", "space_group": "Amm2", "property": "plasma frequency and Fermi velocity", "method": {"name": "r²SCAN", "program": "The DFT code and BoltzTraP2 26.3.1", "known_error": "In our tests on 28 metals, its plasma frequencies missed the measured ones by 13% in the median and were mostly too high, most of all in the magnets Fe and FeSn, at 1.7 and 2.6 times the measured."}, "notes": ["BoltzTraP2 interpolated the bands from 11803 irreducible k-points. The sums over the Fermi surface are at 300 K, without spin–orbit coupling. The plasma frequency is Drude's, unscreened. All electrons are taken to have one mean free path λ, which isn't calculated. Correlations that make electrons heavier are left out.", "These are the figures of the magnetic order that is given, and can change much with that order."], "caution": "The crystal's structure or ground state is in some doubt; see the notes after the results.", "structure": {"cell": {"a": 4.845, "b": 12.43, "c": 7.18}, "sites": [["V", "2a", 0, 0, 0], ["V", "8f", 0.2487, 0.167, 0.2545], ["Mo", "2b", 0.5, 0, 0.5095], ["Mo", "4d", 0, 0.1229, 0.631], ["Mo", "4e", 0.5, 0.122, 0.8791], ["Si", "2a", 0, 0, 0.3515], ["Si", "2b", 0.5, 0, 0.1549], ["Si", "4d", 0, 0.1981, 0.955], ["Si", "4e", 0.5, 0.2001, 0.5545]], "relaxed_in": "r²SCAN", "starting_structure": "a calculated one from the Alexandria database"}, "values": {"plasma_frequency_eV": 1.74, "rms_fermi_velocity_1e5_m_per_s": 1.41, "resistivity_times_mean_free_path_1e-16_ohm_m2": 27.6, "lowest_plasma_frequency_eV": 1.48, "highest_plasma_frequency_eV": 2.08, "resistivity_times_mean_free_path_along_best_axis_1e-16_ohm_m2": 20.3, "resistivity_times_mean_free_path_along_worst_axis_1e-16_ohm_m2": 33.9}, "ground_state": {"method": "r²SCAN", "program": "dft", "energy_above_hull_meV_per_atom": 0, "magnetic_order": "antiferromagnetic", "kind_of_order_is_decided_in_this_method": false}, "notes_on_the_results": {"notes": ["The plasma frequency is 2.08 eV along a, 1.60 along c and 1.48 along b, with a root mean square of 1.74. On their own k-mesh, these sums have 0.79 states per eV and atom at the Fermi level.", "The resistivity times λ is 20.3 × 10⁻¹⁶ Ω m² along a, 33.4 along c and 33.9 along b, with a harmonic mean of 27.6.", "The remaining notes are on the crystal's structure and ground state.", "The magnetic order is undecided, since the lowest states are too close to rank with confidence. DFT often gives a metal weak moments that the real one lacks, so this one's may not be real."]}, "run_times": {"this_property": ["r²SCAN single point with band energies, 73 runs (32 atoms, 245 k-points, spin-polarised): from 1.8 min (bands at 40 k-points) to 12 min (bands at 311 k-points) on 16 vCPUs, summing to 6.9 h.", "BoltzTraP2, band interpolation and Boltzmann transport, 5 runs (32 atoms): from 5 s (30 bands, 40 irreducible k-points) to 22 s (32 bands, 1,562 irreducible k-points) on 4 vCPUs (AMD EPYC), summing to 46 s.", "BoltzTraP2, band interpolation and Boltzmann transport, 2 runs (32 atoms, 32 bands): 75 s (3,960 irreducible k-points) and 11 min (11,803 irreducible k-points) on 32 vCPUs.", "Together these used 117 vCPU-hours."]}}